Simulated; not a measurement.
{"formula": "Mn2Cu4InSn", "space_group": "R-3m", "property": "orbital make-up of the electronic states", "method": {"name": "r²SCAN, with Löwdin's projections of the states", "program": "our DFT code", "known_error": "In our tests on 61 crystals, our DFT code and VASP agreed within 0.05 eV on a centre and 1 point on a share nine times in ten, but another choice of orbitals often changes a share by 10 to 60% of itself, and typically moves a centre by 0.1 eV, or by 0.3 for an early metal's d and 0.7 for a metal's p."}, "notes": ["Our DFT code projects the states on free atoms' orbitals, made orthogonal by Löwdin's method, and our own script averages over energy, so counts and shares are approximate.", "A shell's centre is the mean energy of the middle 80% of its filled states, over all its element's atoms, and its marks are the means around their 10% and 90% points. Its count includes its share of the bonds, so a formally empty shell has one too.", "Energies are from the Fermi level, and states are counted down to −12 eV, or −17 for In 5s, In 5p, Sn 5s and Sn 5p. A shell may have gaps between its marks, so its centre is a mean and needn't be a level. Weight in a distant band can pull a mark far out, and the centre too.", "Densities of states are of both spins, and are converged to about 5%, except beside narrow peaks and in dips. Those at the Fermi level are averaged over about 0.1 eV, so beside a steep edge they take in its tail.", "The rest of the states lies in shells that aren't named, such as most elements' outer s, or in no orbital, as between the atoms. Most metals' empty p shells aren't projected on, so their neighbours' counts and shares take in part of that weight.", "These states are calculated without spin–orbit coupling, which would split In 5p and Sn 5p.", "The remaining notes are on the crystal's structure and ground state.", "r²SCAN can give a metal moments that are too large, or that the real one lacks, and can choose the wrong order."], "structure": {"cell": {"a": 4.37, "c": 21.43}, "sites": [["Mn", "6c", 0, 0, 0.2509], ["Cu", "6c", 0, 0, 0.1248], ["Cu", "6c", 0, 0, 0.3749], ["In", "3a", 0, 0, 0], ["Sn", "3b", 0, 0, 0.5]], "relaxed_in": "r²SCAN", "starting_structure": "a calculated one from the Alexandria database"}, "values": {"filled_shells": {"Mn 3d": {"electrons_per_atom": 5.6, "centre_eV": -3.38, "lower_mark_eV": -4.9, "upper_mark_eV": -1.5}, "Cu 3d": {"electrons_per_atom": 9.8, "centre_eV": -3.62, "lower_mark_eV": -4.6, "upper_mark_eV": -2.6}, "In 5s": {"electrons_per_atom": 1.3, "centre_eV": -6.86, "lower_mark_eV": -9.0, "upper_mark_eV": -2.0}, "In 5p": {"electrons_per_atom": 3.1, "centre_eV": -3.61, "lower_mark_eV": -6.8, "upper_mark_eV": -0.7}, "Sn 5s": {"electrons_per_atom": 1.5, "centre_eV": -8.55, "lower_mark_eV": -10.6, "upper_mark_eV": -2.5}, "Sn 5p": {"electrons_per_atom": 3.6, "centre_eV": -4.1, "lower_mark_eV": -6.8, "upper_mark_eV": -1.0}}, "states_at_the_fermi_level_per_eV_per_atom": 0.25, "mean_states_per_eV_per_atom_in_ranges_from_the_fermi_level": {"−1.5 to 0 eV": 0.35, "−0.3 to 0 eV": 0.29, "0 to 0.3 eV": 0.24, "0 to 1.5 eV": 0.45}, "shares_at_the_fermi_level_percent": {"Mn 3d": 32, "In 5p": 15, "Sn 5p": 12, "Cu 3d": 11, "In 5s": 2, "Sn 5s": 2, "the rest": 25}, "states_at_the_fermi_level_per_eV_per_atom_of_its_element": {"Mn 3d": 0.33, "Cu 3d": 0.058, "In 5s": 0.044, "In 5p": 0.3, "Sn 5s": 0.041, "Sn 5p": 0.25}}, "ground_state": {"method": "r²SCAN", "program": "our DFT code", "energy_above_hull_meV_per_atom": 43, "magnetic_order": "ferromagnetic"}, "notes_on_the_results": {"notes": ["Within 1.5 eV of the Fermi level the density of states, per eV and atom and averaged over about 0.1 eV, is highest (1.68) at the upper end of that range. Within 1.5 eV of the Fermi level it is lowest (0.24) at +0.15 eV."]}, "run_times": {"this_property": ["Our DFT code, r²SCAN single point with density of states (8 atoms, 10×10×10 k-mesh, 18×18×18 k-mesh for the density of states, spin-polarised): 75 s on 16 vCPUs (AMD EPYC)."]}}